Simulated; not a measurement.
{"formula": "Ba4InO2", "space_group": "Ima2", "property": "magnetic ground state among collinear orders", "method": {"name": "r²SCAN+rVV10", "program": "dft", "known_error": "On metals with no moment on V to Ni or in an f shell in our tests, it told rightly whether a magnet has a net moment or is an antiferromagnet in 4 of 7, gave moments to 7 of 18 that have no magnetic order, and made weak magnets' moments several times too large. Its competing phases and elements may have used one too. Put on one zero, their energies agreed within 0.13 meV per atom in nine of ten, but about one magnetic run in fifty ended in another state."}, "notes": ["The moments are spins alone, and a site's is that within a sphere whose radius is about 0.4 of its atom's shortest bond.", "r²SCAN+rVV10 can give a metal moments that are too large, or that the real one lacks, and can choose the wrong order."], "caution": "Some of these results are doubtful; see the notes after them.", "structure": {"cell": {"a": 7.434, "b": 19.073, "c": 6.18}, "sites": [["Ba", "4a", 0, 0, 0], ["Ba", "4b", 0.25, 0.108, 0.4711], ["Ba", "8c", 0.0125, 0.1967, 0.9692], ["In", "4b", 0.25, 0.6051, 0.9813], ["O", "4b", 0.25, 0.0971, 0.0427], ["O", "4b", 0.25, 0.2289, 0.6819]], "relaxed_in": "r²SCAN+rVV10", "starting_structure": "a calculated one from the Alexandria database"}, "values": {"magnetic_order": "antiferromagnetic", "kind_of_order_is_decided_in_this_method": true, "net_moment_μB_per_formula_unit": 0.0, "site_moments_μB": {"In": [0.22, -0.22]}, "list_of_orders": [{"order": "the ground state's order (spins opposed in half of the In–In pairs at 5.47 Å)", "energy_meV_per_magnetic_atom": -28}, {"order": "no moments", "energy_meV_per_magnetic_atom": 0}]}, "ground_state": {"method": "r²SCAN+rVV10", "program": "dft", "energy_above_hull_meV_per_atom": 61}, "notes_on_the_results": {"notes": ["By their coarse meshes of k-points, the list's energies can be several meV off.", "The crystal's relaxation began in space group Cc with 14 atoms in the primitive cell, and ended within 0.03 Å of the higher symmetry of space group Ima2.", "Spins are opposed in half of the In–In pairs at 5.47 Å and in none at 6.18 Å. The spins form (110) layers 2.0 to 4.9 Å apart, two up and two down.", "This is the lowest state found from 17 collinear starts. The list's distances and energies, per In, are from rougher runs with fewer k-points, on one structure close to the final one. With the two compared states relaxed and with the full k-points, this state lies 28 meV per In below parallel spins.", "In its magnetic order, a distortion strains the crystal by up to 0.2%, which is averaged out in the structure that is given."]}}